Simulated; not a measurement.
{"formula": "SrMgPd2Si2", "space_group": "P-3m1", "property": "orbital make-up of the electronic states", "method": {"name": "r²SCAN, with Löwdin's projections of the states", "program": "our DFT code", "known_error": "In our tests on 61 crystals, our DFT code and VASP agreed within 0.05 eV on a centre and 1 point on a share nine times in ten, but another choice of orbitals often changes a share by 10 to 60% of itself, and typically moves a centre by 0.1 eV, or by 0.3 for an early metal's d and 0.7 for a metal's p."}, "notes": ["Our DFT code projects the states on free atoms' orbitals, made orthogonal by Löwdin's method, and our own script averages over energy, so counts and shares are approximate.", "A shell's centre is the mean energy of the middle 80% of its filled states, over all its element's atoms, and its marks are the means around their 10% and 90% points. Its count includes its share of the bonds, so a formally empty shell has one too.", "Energies are from the Fermi level, and states are counted down to −12 eV, or −17 for Si 3p. A shell may have gaps between its marks, so its centre is a mean and needn't be a level. Weight in a distant band can pull a mark far out, and the centre too.", "Densities of states are of both spins, and are converged to about 5%, except beside narrow peaks and in dips. Those at the Fermi level are averaged over about 0.1 eV, so beside a steep edge they take in its tail.", "The rest of the states lies in shells that aren't named, such as most elements' outer s, or in no orbital, as between the atoms. Most metals' empty p shells aren't projected on, so their neighbours' counts and shares take in part of that weight.", "The empty d shell of Sr is projected on for the shares, and not for the counts.", "The d shell of Sr is wide enough to take in part of the neighbours' states, so its weight at the Fermi level can be too high."], "structure": {"cell": {"a": 4.288, "c": 7.312}, "sites": [["Sr", "1a", 0, 0, 0], ["Mg", "1b", 0, 0, 0.5], ["Pd", "2d", "1/3", "2/3", 0.3404], ["Si", "2d", "1/3", "2/3", 0.6962]], "relaxed_in": "r²SCAN", "starting_structure": "a calculated one from the Alexandria database"}, "values": {"filled_shells": {"Pd 4d": {"electrons_per_atom": 9.4, "centre_eV": -3.88, "lower_mark_eV": -5.4, "upper_mark_eV": -2.2}, "Si 3p": {"electrons_per_atom": 3.4, "centre_eV": -2.96, "lower_mark_eV": -5.5, "upper_mark_eV": -0.5}}, "states_at_the_fermi_level_per_eV_per_atom": 0.39, "mean_states_per_eV_per_atom_in_ranges_from_the_fermi_level": {"−1.5 to 0 eV": 0.42, "−0.3 to 0 eV": 0.37, "0 to 0.3 eV": 0.4, "0 to 1.5 eV": 0.36}, "shares_at_the_fermi_level_percent": {"Si 3p": 50, "Sr 4d": 19, "Pd 4d": 18, "the rest": 13}, "states_at_the_fermi_level_per_eV_per_atom_of_its_element": {"Sr 4d": 0.44, "Pd 4d": 0.21, "Si 3p": 0.58}}, "ground_state": {"method": "r²SCAN", "program": "our DFT code", "energy_above_hull_meV_per_atom": 14, "magnetic_order": "none"}, "notes_on_the_results": {"notes": ["Within 1.5 eV of the Fermi level the density of states, per eV and atom and averaged over about 0.1 eV, is highest (0.59) at −0.85 eV. It stays above half of that from −2.78 to +1.28 eV, which reaches beyond those 1.5 eV. Within 1.5 eV of the Fermi level it is lowest (0.29) at the upper end of that range."]}, "run_times": {"this_property": ["Our DFT code, r²SCAN single point with density of states, 2 runs (6 atoms, 500 k-points, 2,916-point k-mesh for the density of states): 10 to 11 s each on 16 vCPUs (AMD EPYC).", "Of these, the runs added for the analysis of the shells (methods run: r²SCAN) used 2.7 vCPU-minutes.", "Of these, the runs added for the analysis of the Fermi level (methods run: r²SCAN) used 2.9 vCPU-minutes.", "A calculation may also rest on runs that weren't added for it."]}}